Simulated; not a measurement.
{"formula": "CrFeRu2", "space_group": "P4/mmm", "property": "relaxed structure and formation energy", "method": {"name": "r²SCAN", "program": "dft", "known_error": "On magnetic metals in our tests, it missed measured formation enthalpies by 0.08 eV per atom and volumes by 2% on average. Its competing phases and elements may have used any of our builds. Put on one zero, their energies agreed within 0.13 meV per atom in nine of ten, but about one magnetic run in fifty ended in another state."}, "notes": ["A learned potential took the relaxation's first steps, and DFT finished it. No distortion of lower symmetry was looked for, except any that an order of spins or orbitals brings, so the crystal may be unstable against one.", "The hull is built from a list of measured and predicted phases of these elements, in the same method. Most of those were relaxed by a learned potential and then loosely by DFT, which in a few left the potential's cell as it was.", "In our tests the cohesive energies of 22 transition metals missed by 0.4 eV per atom on average, and a compound carries its elements' errors in proportion.", "The states at the Fermi level are averaged over about 0.1 eV.", "r²SCAN puts the magnetic metals Cr, Fe and Co too low in energy beside many of their compounds, so one that has been made can seem unstable, most of all where that element is among its competing phases. In our tests, the formation energies of CoSb, Co₂P, Zr₂Co, HfCo₂, FeGe, FeSi and Cr₃Si lay about 0.1 to 0.2 eV per atom above measured ones, but those of Pt's alloys with Cr or Fe (CrPt₃, FePt, FePt₃ and Fe₃Pt) lay about as far below.", "r²SCAN can give a metal moments that are too large, or that the real one lacks, and can choose the wrong order."], "values": {"formation_energy_eV_per_atom": 0.099, "energy_above_hull_meV_per_atom": 99, "cohesive_energy_eV_per_atom": 5.09, "band_gap_eV": 0.0, "states_at_fermi_level_per_eV_per_atom": 0.92, "unenhanced_sommerfeld_coefficient_mJ_per_K2_per_mol_of_atoms": 2.17, "density_g_per_cm3": 9.88, "volume_Å3_per_atom": 13.02, "magnetic_order": "ferrimagnetic", "kind_of_order_is_decided_in_this_method": true, "net_moment_μB_per_formula_unit": 0.73, "dimensions_of_bonding": 3, "is_polar": false, "nearest_neighbours_Å": {"Cr–Ru": 2.62, "Fe–Ru": 2.62}, "neighbours": {"Cr": "8 Ru at 2.62 Å and 4 Fe at 2.67 Å [cuboctahedron]", "Fe": "8 Ru at 2.62 Å and 4 Cr at 2.67 Å [cuboctahedron]", "Ru": "4 Cr at 2.62 Å, 4 Fe at 2.62 Å and 4 Ru at 2.67 Å [cuboctahedron]"}, "shortest_distances_of_other_pairs_Å": {"Cr–Cr": 3.64, "Fe–Fe": 3.64}, "lowest_mixture_of_other_formulas": [{"formula": "Ru", "share_of_atoms": 0.5}, {"formula": "Cr", "share_of_atoms": 0.25}, {"formula": "Fe", "share_of_atoms": 0.25}], "energy_above_that_mixture_meV_per_atom": 99}, "structure": {"cell": {"a": 3.783, "c": 3.64}, "sites": [["Cr", "1a", 0, 0, 0], ["Fe", "1c", 0.5, 0.5, 0], ["Ru", "2e", 0, 0.5, 0.5]], "relaxed_in": "r²SCAN", "before_relaxation": {"source": "a calculated one from the Alexandria database", "space_group": "P4/mmm", "cell": {"a": 3.77, "c": 3.628}, "sites": [["Cr", "1a", 0, 0, 0], ["Fe", "1c", 0.5, 0.5, 0], ["Ru", "2e", 0, 0.5, 0.5]]}}, "notes_on_the_results": {"notes": ["The formation energy is relative to antiferromagnetic bcc Cr, ferromagnetic bcc Fe and hcp Ru.", "Another structure of this formula, one built by analogy in space group Fm-3m, lies 10 meV per atom above the crystal."]}, "run_times": {"relaxation_and_ground_state": ["The learned potential PET-OMat, first guess at the structure, which DFT may not use (4 atoms): 8 s on 4 vCPUs (Intel Xeon).", "r²SCAN single point (4 atoms, 180 k-points, spin-polarised): 59 s on 4 vCPUs (Intel Xeon).", "r²SCAN relaxation (4 atoms, 686 k-points, spin-polarised, 6 steps): 19 s on 4 vCPUs (Intel Xeon).", "r²SCAN relaxation, 4 runs (spin-polarised): from 6 s (8 atoms, 7×7×7 k-mesh, 2 steps) to 51 s (8 atoms, 864 k-points, 11 steps) on 16 vCPUs, summing to 1.7 min.", "r²SCAN single point, 13 runs (light settings): from 9 s (4 atoms, 864 k-points) to 66 s (16 atoms, 216 k-points, spin-polarised) on 4 vCPUs (Intel Xeon), summing to 5.9 min.", "r²SCAN single point (8 atoms, 864 k-points, spin-polarised): 15 s on 16 vCPUs (Intel Xeon).", "r²SCAN single point with band energies (4 atoms, 3,888 k-points, bands at 356 k-points, spin-polarised): 15 s on 16 vCPUs (Intel Xeon).", "Together these used 64 vCPU-minutes."]}}